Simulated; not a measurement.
{"formula": "YSnO2N", "space_group": "P6_3cm", "property": "refractive index and optical absorption", "method": {"name": "r²SCAN by independent particles, moved to HSE06's gap, without excitons, local fields, phonons or spin–orbit coupling", "program": "dft", "known_error": "In our tests on 54 crystals with direct gaps over 1.2 eV, it missed the refractive index measured below the gap by 3% on average, while Abbe numbers were about a quarter too high, and absorption near the edge was often only half the measured."}, "notes": ["The onsets share the error of HSE06's gap. In our tests on 150 semiconductors to which it gave 1 to 4 eV, HSE06 missed the measured gap by 0.3 eV on average, and was up to about 1 eV too narrow in ionic ones.", "The remaining notes are on the crystal's structure and ground state.", "The gap in r²SCAN is typically 20 to 30% too narrow, by our tests."], "values": {"refractive_index_at_long_wavelengths": 2.11, "electronic_permittivity": 4.47, "refractive_index_at_589_nm": 2.18, "refractive_index_at_589_nm_by_polarisation": {"across c": 2.2, "along c": 2.13}, "birefringence_at_long_wavelengths": 0.061, "birefringence_at_589_nm": 0.069, "abbe_number": 22, "onset_of_direct_absorption_at_1_per_μm_eV": 3.33, "onset_above_band_gap_eV": 0.17, "onset_of_direct_absorption_at_10_per_μm_eV": 3.98, "direct_absorption_at_589_nm_per_μm": 0, "efficiency_of_an_ideal_solar_cell_0.5_μm_thick_by_direct_absorption_percent": 2.0}, "structure": {"cell": {"a": 6.196, "c": 12.369}, "sites": [["Y", "2a", 0, 0, 0], ["Y", "4b", "1/3", "2/3", 0.0381], ["Sn", "6c", 0.3335, 0, 0.2718], ["O", "6c", 0.3048, 0, 0.102], ["O", "6c", 0.3626, 0, 0.4396], ["N", "2a", 0, 0, 0.2996], ["N", "4b", "1/3", "2/3", 0.2469]], "relaxed_in": "r²SCAN", "starting_structure": "a calculated one from the Open Quantum Materials Database"}, "ground_state": {"method": "r²SCAN", "program": "dft", "energy_above_hull_meV_per_atom": 31, "magnetic_order": "none"}, "notes_on_the_results": {"notes": ["Every transition is moved up by 0.86 eV, which makes the least direct gap 3.21 eV, as in HSE06. The band gap in HSE06 is 3.17 eV, and without phonons nothing is absorbed between the two.", "The transition across r²SCAN's least direct gap, at Γ, is allowed: its Kane energy 2|p|²/m is 1.10 eV, as a mean over polarisations (0.00 across c and 3.3 along c). That is summed over the 2 transitions within about 0.03 eV of the lowest.", "Some polarisation reaches 1 per μm at 3.24 eV, and at 3.58 eV all of them do, a spread of 0.35 eV. By axis, it is first reached at 3.58 eV across c and 3.24 eV along c.", "Up to 10 eV, the mean ε₂, smoothed by 0.1 eV, has a peak of 7.3 at 8.5 eV.", "Sunlight (AM1.5G) offers 1.2 mA/cm² above the band gap of 3.17 eV, of which a film 500 nm thick on a mirror, with no reflection at its front, absorbs 0.8. With only the radiative loss of a perfect absorber with that gap, a film's efficiency would be 2.0%."]}, "run_times": {"this_property": ["HSE06 single point with band energies (30 atoms, 32 k-points, bands at 2 k-points): 57 s on 16 vCPUs (AMD EPYC).", "r²SCAN single point with independent-particle optics (30 atoms, 75 k-points, 245 bands, k·p interpolation between the k-points): 1.7 min on 4 vCPUs (AMD EPYC).", "r²SCAN single point with independent-particle optics (30 atoms, 75 k-points, 1 k-point for the optics, 73 empty bands): 27 s on 4 vCPUs (AMD EPYC).", "Together these used 24 vCPU-minutes."]}}